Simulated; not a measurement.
{"step": "C2H5* → C2H4* + H*", "face": "tetragonal WSi₂(112)", "about": "Part of a network of reactions for the thermal atomic layer deposition of WSi2 on itself. The slab was cut from the crystal at rev-vdW-DF2's lattice (a = 3.226, c = 7.858 Å), and is 8.4 Å thick, with its lowest 57% of atoms held and Si outermost. In rev-vdW-DF2 it had the lowest surface energy of 19 endings of 9 low-index faces that aren't polar, each in its smallest cell, at chemical potentials midway between those of the film's equilibria with its two neighbouring solids. In rev-vdW-DF2's tests of this slab with Cl, CO and an adatom, a finer k-mesh than the energies' moved an energy of adsorption by up to 0.005 eV (0.3%), a wider cell (where the site was the same) by 0.04 eV (2.4%), and more held layers by 0.09 eV (5.5%), where the percentages are of those energies' mean size. Its outer atoms shift off their symmetric places, in patterns that lie within 0.02 eV a cell of one another. The film is taken to be this form of the crystal, though it may grow in another, or be amorphous.", "method": "Plane-wave PAW DFT in our DFT code. rev-vdW-DF2 made the structures and vibrations, from starts that learned potentials proposed, and r²SCAN+rVV10, optB88-vdW and RPBE are single points on those structures. optB88-vdW is close kin to rev-vdW-DF2, so their agreement shows little, and RPBE has no dispersion, so it binds large fragments too weakly. A star marks what is adsorbed. Each fragment is alone in its cell on a clean face, where a film that grows is crowded and rough. Energies are electronic, with no zero-point energy unless they say so. The slab is W24Si60, with its lowest 48 atoms held, in a cell of 1.24 nm² by 25 Å, with a dipole correction. Its k-mesh is 2×2 shifted for structures and 3×3 for energies, which are extrapolated from a Gaussian smearing of 0.2 eV. Each energy had a search for lower electronic states. rev-vdW-DF2's also tested for a magnet, and the other methods have spin only where it found one. Wavenumbers are with the slab held still, so by the reduced mass the stretch of a bond to one of its atoms is too low, by up to about half where that atom is much the lighter. Reactants and products are each at their lowest found, and apart, from runs that aren't among those timed here. Atoms count as bonded within 1.22 times the sum of their covalent radii plus 0.1 Å, and hollows of different stacking aren't told apart.", "search": "The learned potential PET-MAD began 18 scans and 40 guesses with the bonds half made, and refined the lowest, which it also tried at 24 other places. Another learned potential climbed from 32 copies of the lowest tops. DFT tried 4 of the lowest paths, and a lower one may exist. Moves between sites and conformers are taken to be faster than the step. One calculator jumped between all these structures, which is the likely cause of any warning on its trajectory's energy.", "known_errors": ["Against 15 barriers of small molecules on Ru, Rh, Ir and NiAl, derived from measurements (three are those of functionals that match molecular beams, one of them RPBE), the mean absolute error was 0.41 eV (46% of the mean size) in rev-vdW-DF2, 0.50 (55%) in r²SCAN+rVV10, 0.35 (39%) in optB88-vdW and 0.16 (18%) in RPBE. On average rev-vdW-DF2 put the 7 from the gas 0.56 eV (77%) too low, the 5 splittings on the surface 0.29 eV (31%) too low and the 3 recombinations 0.28 eV (22%) too high. In rev-vdW-DF2, 29 differences between them of over 0.2 eV (0.87 on average) were 58% off, and 86% had the right sign. So rev-vdW-DF2 missed our pass mark (0.2 eV and 25%, with differences under 50% off and 85% right in sign). RPBE met it. Trends between faces are barely tested. No measured case had a halogen, a precursor or a large ligand, or was on Mo or a silicide.", "A random 162 steps were searched again on PET-MAD alone, about three times as hard and from another seed. In rev-vdW-DF2 its top was over 0.1 eV lower (about 14% of a typical barrier) in 24, and that much higher in 11. Only 10 of the lower ones were converged saddles that lead to the products, and those were at most 0.5 eV lower.", "As a test of the program alone, VASP made r²SCAN+rVV10 single points on the same structures for 1099 steps of smaller fragments without spin. Its barriers differed from our DFT code's by a mean 0.004 eV (0.6% of their mean size), and by at most 0.03."], "outcome": "The top is a saddle that was converged on DFT's forces, with a negative curvature along its mode. DFT relaxations from its two sides gave the structures before and after it. Those could stop at 0.05 eV/Å, so either may be a shelf and no true minimum.", "top_above_the_reactants_eV": {"rev-vdW-DF2": 1.84, "r²SCAN+rVV10": 1.99, "optB88-vdW": 1.85, "RPBE": 1.94, "range": "0.15 eV, 8% of their mean size (0.15 eV without RPBE)"}, "reaction_energy_eV": {"rev-vdW-DF2": 0.23, "r²SCAN+rVV10": 0.14, "optB88-vdW": 0.25, "RPBE": 0.41, "range": "0.27 eV, 105% of their mean size (0.11 eV without RPBE)", "signs": "agree"}, "rates": {"about": "By transition-state theory, at kT/h over the highest in free energy of the top and the two sides, with no tunnelling, diffusion or count of equivalent paths. Where two fragments meet, a constant is per site, and is to be multiplied by both coverages. The adsorbate's atoms vibrate harmonically on a rigid slab, with imaginary modes and those under 50 cm⁻¹ raised to that, which understates the entropy of what is loosely bound.", "°C": [200, 300, 400], "forward": {"rev-vdW-DF2_zero_point_change_to_the_top_eV": -0.16, "rev-vdW-DF2_prefactor_over_the_top_at_300_°C_per_s": "3.3e+12", "log10_rate_constant_per_s": {"rev-vdW-DF2": [-5.4, -2.2, 0.1], "r²SCAN+rVV10": [-7.0, -3.5, -1.1], "optB88-vdW": [-5.5, -2.3, -0.1], "RPBE": [-6.5, -3.1, -0.7], "range": [1.6, 1.3, 1.2], "range_without_RPBE": [1.6, 1.3, 1.2]}}, "backward": {"rev-vdW-DF2_zero_point_change_to_the_top_eV": -0.06, "rev-vdW-DF2_prefactor_over_the_top_at_300_°C_per_s": "4.1e+13", "log10_rate_constant_per_s": {"rev-vdW-DF2": [-3.0, 0.0, 2.1], "r²SCAN+rVV10": [-5.5, -2.1, 0.3], "optB88-vdW": [-2.9, 0.0, 2.1], "RPBE": [-2.1, 0.7, 2.7], "range": [3.4, 2.8, 2.4], "range_without_RPBE": [2.6, 2.1, 1.8]}}}, "in_rev-vdW-DF2": {"apart": {"C2H5*": "C to 1 Si", "C2H4*": "C to 1 Si (×2)", "H*": "H to 1 Si"}, "along_the_path": {"before": {"eV_against_the_top_on_the_structures_mesh": -1.03, "parting_C4–H7_Å": 1.1, "bonded": "C to 1 Si"}, "top": {"eV_against_the_top_on_the_structures_mesh": 0.0, "parting_C4–H7_Å": 1.66, "bonded": "C to 1 Si; H to 1 Si"}, "after": {"eV_against_the_top_on_the_structures_mesh": -0.44, "parting_C4–H7_Å": 2.86, "bonded": "H to 1 Si"}}, "at_the_top": {"bonds_to_the_slab_Å": {"C1–Si(s)": [2.38], "H7–Si(s)": [1.59]}, "own_bonds_Å": {"C1–H2": 1.09, "C1–H3": 1.09, "C1–C4": 1.39, "C4–H5": 1.09, "C4–H6": 1.09}, "bader_charge_e": -0.51, "bader_charges_e": {"C1": -0.18, "H2": 0.04, "H3": 0.03, "C4": -0.05, "H5": 0.04, "H6": 0.04, "H7": -0.43}, "work_function_eV": {"clean": 4.63, "with_it": 4.32}, "largest_move_of_a_slab_atom_Å": 0.2, "wavenumbers_cm-1": "591i 81 119 150 288 381 483 720 842 867 914 978 1202 1205 1394 1452 1574 3009 3031 3095 3124", "structure_Å": "C1 0.00 0.00 1.98; H2 -0.79 -0.71 1.72; H3 0.98 -0.44 2.16; C4 -0.32 1.18 2.63; H5 -1.37 1.46 2.79; H6 0.41 1.68 3.28; H7 -0.18 2.45 1.57; Si(s) 0.42 0.40 -0.32; Si(s) -0.13 2.85 0.03"}}, "run_times": ["a search for a fragment's poses with the learned potential PET-MAD (91 atoms): 198 s on 16 vCPUs (Intel Xeon).", "a search for a step's saddles with the learned potential PET-MAD (91 atoms): 970 s on 16 vCPUs (Intel Xeon).", "rev-vdW-DF2 search for a saddle and its ends in our DFT code, with the learned potential PET-MAD choosing the steps, 2 runs (91 atoms): 813 to 1,131 s each on 16 vCPUs (AMD EPYC, Intel Xeon).", "rev-vdW-DF2 relaxation of a slab in our DFT code (84 atoms): 26 s on 16 vCPUs (AMD EPYC).", "rev-vdW-DF2 single point on a slab in our DFT code, with a search for lower electronic states, 3 runs (84 to 91 atoms): 16 to 216 s each on 16 vCPUs (AMD EPYC).", "r²SCAN+rVV10 single point on a slab in our DFT code, with a search for lower electronic states, 2 runs (84 to 91 atoms): 82 to 134 s each on 16 vCPUs (AMD EPYC, Intel Xeon).", "optB88-vdW single point on a slab in our DFT code, with a search for lower electronic states, 2 runs (84 to 91 atoms): 29 to 71 s each on 16 vCPUs (AMD EPYC, Intel Xeon).", "RPBE single point on a slab in our DFT code, with a search for lower electronic states, 2 runs (84 to 91 atoms): 19 to 79 s each on 16 vCPUs (AMD EPYC, Intel Xeon).", "searches for saddles and their ends with a learned potential, and not DFT (91 atoms): 7 s on one shared H100.", "rev-vdW-DF2 force constants of an adsorbate by finite differences in our DFT code, 2 runs (91 atoms): 239 to 809 s each on 16 vCPUs (AMD EPYC, Intel Xeon)."]}